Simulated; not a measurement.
{"formula": "GdAl2", "space_group": "Fd-3m", "property": "Mössbauer parameters", "of": {"nucleus": "155Gd"}, "method": {"name": "r²SCAN", "program": "dft", "known_error": "In our tests its isomer shifts missed 17 measured ones by 0.02 mm/s on average, of a range of 0.7."}, "notes": ["The parameters are for atoms at rest. Velocities are for the γ ray of 86.5 keV.", "The isomer shift is against a source in SmPd₃, from the density at the nucleus by a straight line that is fitted to the measured shifts of 17 sites. Thirteen of those sites are in closely related silicides, and none is in an oxide.", "The remaining notes are on the crystal's structure and ground state.", "r²SCAN can choose the wrong magnetic order in a metal."], "structure": {"origin_choice": 2, "cell": {"a": 7.889}, "sites": [["Gd", "8a", 0.125, 0.125, 0.125], ["Al", "16d", 0.5, 0.5, 0.5]], "relaxed_in": "r²SCAN", "starting_structure": "a calculated one from the Materials Project"}, "values": {"sites": {"Gd": {"isomer_shift_mm_per_s": 0.4, "quadrupole_coupling_mm_per_s": 0}}}, "ground_state": {"method": "r²SCAN", "program": "dft", "energy_above_hull_meV_per_atom": 0, "magnetic_order": "ferromagnetic"}, "notes_on_the_results": {"notes": ["No hyperfine field is given, since in our tests at Eu and Gd its contact part was 3 to 8 times the whole measured field."]}, "run_times": {"this_property": ["r²SCAN single point with electric field gradients (6 atoms, 15×15×15 k-mesh, spin-polarised): 17 s on 16 vCPUs (AMD EPYC).", "r²SCAN single point with electric field gradients (6 atoms, 12×12×12 k-mesh, spin-polarised): 26 s on 4 vCPUs (AMD EPYC).", "Together these used 6.3 vCPU-minutes."]}}